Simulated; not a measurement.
{"formula": "YFe2Co2", "space_group": "I4/mmm", "property": "relaxed structure and formation energy", "method": {"name": "r²SCAN", "program": "dft", "known_error": "On magnetic metals in our tests, it missed measured formation enthalpies by 0.08 eV per atom and volumes by 2% on average. Its competing phases and elements may have used any of our builds. Put on one zero, their energies agreed within 0.13 meV per atom in nine of ten, but about one magnetic run in fifty ended in another state."}, "notes": ["A learned potential took the relaxation's first steps, and DFT finished it. No distortion of lower symmetry was looked for, except any that an order of spins or orbitals brings, so the crystal may be unstable against one.", "The hull is built from a list of measured and predicted phases of these elements, in the same method. Most of those were relaxed by a learned potential and then loosely by DFT, which in a few left the potential's cell as it was.", "In our tests the cohesive energies of 22 transition metals missed by 0.4 eV per atom on average, and a compound carries its elements' errors in proportion.", "The states at the Fermi level are averaged over about 0.1 eV.", "The formation energy is relative to hcp Y (ferromagnetic in r²SCAN, unlike the real metal; the moments lower that metal by about 40 meV per Y atom), ferromagnetic bcc Fe and ferromagnetic fcc Co (lower in r²SCAN than its usual form).", "Our list of phases has no other structure of this formula, so none was compared.", "r²SCAN puts the magnetic metals Cr, Fe and Co too low in energy beside many of their compounds, so one that has been made can seem unstable, most of all where that element is among its competing phases. In our tests, the formation energies of CoSb, Co₂P, Zr₂Co, HfCo₂, FeGe, FeSi and Cr₃Si lay about 0.1 to 0.2 eV per atom above measured ones, but those of Pt's alloys with Cr or Fe (CrPt₃, FePt, FePt₃ and Fe₃Pt) lay about as far below.", "r²SCAN can give a metal moments that are too large, or that the real one lacks, and can choose the wrong order."], "structure": {"cell": {"a": 3.926, "c": 9.807}, "sites": [["Y", "2a", 0, 0, 0], ["Fe", "4d", 0, 0.5, 0.25], ["Co", "4e", 0, 0, 0.3843]], "relaxed_in": "r²SCAN", "before_relaxation": {"source": "a calculated one from the Alexandria database", "space_group": "I4/mmm", "cell": {"a": 3.936, "c": 9.75}, "sites": [["Y", "2a", 0, 0, 0], ["Fe", "4d", 0, 0.5, 0.25], ["Co", "4e", 0, 0, 0.3827]]}}, "values": {"formation_energy_eV_per_atom": -0.038, "energy_above_hull_meV_per_atom": 137, "cohesive_energy_eV_per_atom": 4.62, "band_gap_eV": 0.0, "states_at_fermi_level_per_eV_per_atom": 0.56, "unenhanced_sommerfeld_coefficient_mJ_per_K2_per_mol_of_atoms": 1.31, "density_g_per_cm3": 7.0, "volume_Å3_per_atom": 15.11, "magnetic_order": "ferromagnetic", "kind_of_order_is_decided_in_this_method": true, "net_moment_μB_per_formula_unit": 7.73, "dimensions_of_bonding": 3, "is_polar": false, "nearest_neighbours_Å": {"Co–Co": 2.27, "Fe–Co": 2.36, "Y–Co": 3.0}, "neighbours": {"Y": "8 Co at 3.00 Å and 8 Fe at 3.14 Å", "Fe": "4 Co at 2.36 Å, 4 Fe at 2.78 Å and 4 Y at 3.14 Å [distorted cuboctahedron]", "Co": "1 Co at 2.27 Å, 4 Fe at 2.36 Å and 4 Y at 3.00 Å"}, "shortest_distances_of_other_pairs_Å": {"Y–Y": 3.93}, "lowest_mixture_of_other_formulas": [{"formula": "FeCo", "space_group": "Pm-3m", "share_of_atoms": 0.8, "formation_energy_eV_per_atom": -0.219, "structure_is_from": "the Materials Project"}, {"formula": "Y", "share_of_atoms": 0.2}], "energy_above_that_mixture_meV_per_atom": 137}, "run_times": {"relaxation_and_ground_state": ["The learned potential PET-OMat, first guess at the structure, which DFT may not use (5 atoms): 6 s on 4 vCPUs (Intel Xeon).", "r²SCAN single point, 14 runs: from 5 s (5 atoms, 576 k-points, spin-polarised, light settings) to 53 s (10 atoms, 288 k-points, spin-polarised, light settings) on 4 vCPUs (AMD EPYC), summing to 4.9 min.", "r²SCAN single point, 8 runs (spin-polarised): from 8 s (10 atoms, 288 k-points, light settings) to 40 s (20 atoms, 300 k-points) on 16 vCPUs (AMD EPYC), summing to 2.4 min.", "r²SCAN relaxation (5 atoms, 512 k-points, spin-polarised, 7 steps): 16 s on 4 vCPUs (AMD EPYC).", "r²SCAN relaxation, 6 runs (spin-polarised): from 10 s (10 atoms, 256 k-points, 2 steps) to 25 s (20 atoms, 126 k-points, 6 steps) on 16 vCPUs (AMD EPYC), summing to 96 s.", "r²SCAN single point with band energies (5 atoms, 1,125 k-points, bands at 284 k-points, spin-polarised): 12 s on 16 vCPUs (AMD EPYC).", "Together these used 89 vCPU-minutes."]}}